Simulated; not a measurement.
{"formula": "Rb2TiF6", "space_group": "Fm-3m", "property": "Seebeck coefficient against doping and temperature", "of": {"carriers": "electrons"}, "method": {"name": "Boltzmann equation at a constant relaxation time, on HSE06's bands with spin–orbit coupling, as our own script fitted them to its levels and r²SCAN's", "program": "The DFT code and BoltzTraP2 26.3.1", "known_error": "In our only tests with gaps over 1 eV in r²SCAN, on three oxides and TiCoSb, whose gaps reach 2.2 eV, it fell short of all 14 measured coefficients, typically by a third."}, "notes": ["BoltzTraP2 interpolated the bands from 16 k-points that symmetry leaves distinct, and misses further points near the edges by about 1 meV.", "Each mass is that of one parabolic band with as many electrons and the same conductivity or Seebeck coefficient.", "While one sign of carrier conducts, the coefficient depends on how the relaxation time changes with energy, and not on its length. The second set of values has scattering in proportion to the density of states, which in doped crystals missed measurements by more, nearly always falling short, and sometimes had the wrong sign.", "Doping only moves the Fermi level in the static crystal's bands, which is crude at 10²¹ per cm³. Phonon drag and polarons are left out, and whether the crystal can be so doped or so heated isn't calculated.", "The remaining notes are on the crystal's structure and ground state.", "The gap of a halide in r²SCAN is typically 25 to 35% too narrow, by our tests."], "caution": "Some of these results are doubtful; see the notes after them.", "values": {"net_doping_per_cm3": [1e+18, 1e+19, 1e+20, 1e+21], "seebeck_coefficient_microvolt_per_K": {"300 K": [-863, -664, -466, -267], "600 K": [-894, -696, -497, -297], "900 K": [-902, -704, -505, -305]}, "seebeck_coefficient_with_scattering_by_density_of_states_microvolt_per_K": {"300 K": [-835, -637, -438, -241], "600 K": [-885, -687, -488, -289], "900 K": [-900, -701, -503, -303]}, "conductivity_over_relaxation_time_1e18_per_ohm_m_s": {"300 K": [0.0008, 0.008, 0.08, 0.76], "600 K": [0.0004, 0.004, 0.04, 0.39], "900 K": [0.00027, 0.0027, 0.027, 0.26]}, "fermi_level_above_the_conduction_band_bottom_eV": {"300 K": [-0.22, -0.16, -0.1, -0.04], "600 K": [-0.49, -0.37, -0.25, -0.13], "900 K": [-0.76, -0.58, -0.4, -0.22]}, "conductivity_mass_in_electron_masses": {"300 K": [35, 35, 35, 37], "600 K": [70, 70, 70, 72], "900 K": [100, 100, 100, 110]}, "seebeck_mass_in_electron_masses": {"300 K": [17, 17, 17, 17], "600 K": [11, 11, 11, 11], "900 K": [7.9, 7.9, 7.8, 7.6]}, "highest_power_factor_over_relaxation_time_1e10_W_per_m_K2_s": {"300 K": 5.4, "600 K": 3.4, "900 K": 2.4}, "doping_at_that_power_factor_per_cm3": {"300 K": 1e+21, "600 K": 1e+21, "900 K": 1e+21}, "seebeck_coefficient_at_that_power_factor_microvolt_per_K": {"300 K": -267, "600 K": -297, "900 K": -305}, "gap_of_these_bands_eV": 7.31}, "structure": {"cell": {"a": 8.574}, "sites": [["Rb", "8c", 0.25, 0.25, 0.25], ["Ti", "4a", 0, 0, 0], ["F", "24e", 0.2182, 0, 0]], "relaxed_in": "r²SCAN", "starting_structure": "a calculated one from the Materials Cloud three-dimensional crystals database, as copied in the data set Massive Atomic Diversity"}, "ground_state": {"method": "r²SCAN", "program": "dft", "energy_above_hull_meV_per_atom": 19, "magnetic_order": "none"}, "notes_on_the_results": {"notes": ["The electrons are so heavy that they may hop rather than move in bands, which the calculation assumes.", "The bands are r²SCAN's, corrected by a fit to HSE06's own levels at 16 k-points. Near the edges the fit misses a point that is left out of it by about 1 meV, on average.", "The bands have a gap of 7.31 eV, against a gap of 5.64 eV in r²SCAN with spin–orbit coupling.", "Within 0.3 eV of their bottom, the conduction bands have minima at X (3 valleys), at Γ (one valley, 0.02 eV higher) and at Γ (one valley, 0.05 eV higher). Valleys with a barrier of under 15 meV between them count as one.", "The highest power factor is sought among the dopings of 10¹⁷ to 10²¹ per cm³ that give the coefficient the carriers' own sign, and leave the Fermi level within 0.5 eV of the gap. At 300, 600 and 900 K it is still rising at one of those limits.", "The remaining notes are on the crystal's structure and ground state.", "The crystal lies 19 meV per atom above another structure of this formula, one built by analogy with a form of Rb₂HfF₆, in space group P-3m1."]}, "run_times": {"this_property": ["r²SCAN+SOC single point with band energies, 2 runs (9 atoms, 4×4×4 k-mesh): 9 s (bands at 4 k-points) and 12 s (bands at 16 k-points) on 4 vCPUs (AMD EPYC).", "r²SCAN+SOC single point with band energies (9 atoms, 4×4×4 k-mesh, bands at 24 k-points): 7 s on 16 vCPUs (Intel Xeon).", "Gaussian-process model of a hybrid's correction to the bands, 2 runs: 1 s each on 4 vCPUs (AMD EPYC).", "HSE06+SOC single point with band energies (9 atoms, 3×3×3 k-mesh, bands at 12 k-points, light settings): 69 s on 16 vCPUs (Intel Xeon).", "BoltzTraP2, band interpolation and Boltzmann transport (9 atoms, 12 bands, 16 irreducible k-points): 8 s on 4 vCPUs (AMD EPYC).", "BoltzTraP2, band interpolation and search for valleys (9 atoms, 12 bands, 16 irreducible k-points): 3 s on 4 vCPUs (AMD EPYC).", "Together these used 23 vCPU-minutes."]}}